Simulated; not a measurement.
{"formula": "Ti6CuAl5", "space_group": "Cmmm", "property": "electric field gradients and quadrupole couplings", "method": {"name": "r²SCAN", "program": "dft", "known_error": "In our tests on 74 crystals, none a known magnet or with a U, 83 quadrupole couplings lay typically 10% from the measured ones, but small ones can be far off, and in four salts with nearly degenerate d orbitals Fe's Mössbauer splittings were mostly 1.6 to 3 times too large."}, "notes": ["The gradients are for atoms at rest. Vzz is the tensor's principal value of largest size. A coupling is the size of eQVzz/h, for the isotope's tabulated quadrupole moment Q (Stone, IAEA, INDC(NDS)-0833, 2021). A site's number counts its element's sites in the structure's order.", "The gradients are those of the magnetic state, whose order, uneven filling of the orbitals or slight distortion can give a site a gradient or an asymmetry that the structure's symmetry forbids. Where it makes a site's atoms differ, the largest is given. An NQR line leaves out the hyperfine field of that order, which would split it.", "The remaining notes are on the crystal's structure and ground state.", "r²SCAN can give a metal moments that are too large, or that the real one lacks, and can choose the wrong order."], "caution": "Some of these results are doubtful; see the notes after them.", "structure": {"cell": {"a": 3.935, "b": 11.742, "c": 8.264}, "sites": [["Ti", "4k", 0, 0, 0.2522], ["Ti", "8n", 0, 0.3337, 0.2434], ["Cu", "2b", 0.5, 0, 0], ["Al", "2c", 0.5, 0, 0.5], ["Al", "4i", 0, 0.1584, 0], ["Al", "4j", 0, 0.1675, 0.5]], "relaxed_in": "r²SCAN", "starting_structure": "a calculated one from the Alexandria database"}, "values": {"sites": {"Ti1": {"Vzz_1e21_V_per_m2": -0.51, "asymmetry": 0.58, "isotope": "49Ti", "quadrupole_coupling_size_MHz": 3.04, "highest_NQR_line_MHz": 0.629}, "Ti2": {"Vzz_1e21_V_per_m2": 0.72, "asymmetry": 0.81, "isotope": "49Ti", "quadrupole_coupling_size_MHz": 4.27, "highest_NQR_line_MHz": 0.851}, "Cu": {"Vzz_1e21_V_per_m2": -4.4, "asymmetry": 0.13, "Vzz_axis": "along c", "isotope": "63Cu", "quadrupole_coupling_size_MHz": 23.4, "highest_NQR_line_MHz": 11.7}, "Al1": {"Vzz_1e21_V_per_m2": -2.75, "asymmetry": 0.19, "isotope": "27Al", "quadrupole_coupling_size_MHz": 9.76, "highest_NQR_line_MHz": 2.91}, "Al2": {"Vzz_1e21_V_per_m2": -2.52, "asymmetry": 0.14, "isotope": "27Al", "quadrupole_coupling_size_MHz": 8.94, "highest_NQR_line_MHz": 2.67}, "Al3": {"Vzz_1e21_V_per_m2": -2.38, "asymmetry": 0.12, "isotope": "27Al", "quadrupole_coupling_size_MHz": 8.45, "highest_NQR_line_MHz": 2.53}}}, "ground_state": {"method": "r²SCAN", "program": "dft", "energy_above_hull_meV_per_atom": 12, "magnetic_order": "antiferromagnetic"}, "notes_on_the_results": {"notes": ["By Löwdin's projections, Cu's d orbitals hold 9.65 electrons, and dxy + dx²−y² − (dxz + dyz)/2 − dz² is 0.00, with z along the axis of Vzz. These counts move charge from anions to cations, so they compare only between sites with like neighbours, and to about 0.03 electron. A positive imbalance makes Vzz more positive, but uneven p orbitals, which aren't counted, often outweigh it.", "At Ti1, Ti2, Al1, Al2 and Al3, a coarser mesh of k-points may change the gradient by up to a quarter, or by 0.04 × 10²¹ V/m² where it is small.", "Where the asymmetry is near 1, Vzz's sign and axis say little."]}, "run_times": {"this_property": ["r²SCAN single point with electric field gradients, 4 runs (12 atoms, spin-polarised): from 52 s (432 k-points) to 3.5 min (960 k-points) on 16 vCPUs (AMD EPYC), summing to 9.2 min.", "r²SCAN single point (12 atoms, 432 k-points, spin-polarised): 51 s on 16 vCPUs (AMD EPYC).", "Together these used 2.7 vCPU-hours."]}}